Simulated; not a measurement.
{"formula": "Hf2Ni2Al", "space_group": "Cmmm", "property": "relaxed structure and formation energy", "method": {"name": "r²SCAN", "program": "dft", "known_error": "On alloys and other crystals with few anions or none in our tests, it missed measured formation enthalpies by 0.05 eV per atom and volumes by 1.5% on average. Its competing phases and elements may have used any of our builds. Put on one zero, their energies agreed within 0.13 meV per atom in nine of ten, but about one magnetic run in fifty ended in another state."}, "notes": ["A learned potential took the relaxation's first steps, and DFT finished it. No distortion of lower symmetry was looked for, except any that an order of spins or orbitals brings, so the crystal may be unstable against one.", "The values with spin–orbit coupling rest on a further run, with no atom moved. All the others leave it out.", "The hull is built from a list of measured and predicted phases of these elements, in the same method. Most of those were relaxed by a learned potential and then loosely by DFT, which in a few left the potential's cell as it was.", "In our tests the cohesive energies of 22 transition metals missed by 0.4 eV per atom on average, and a compound carries its elements' errors in proportion.", "The states at the Fermi level are averaged over about 0.1 eV.", "The formation energy is relative to hcp Hf, ferromagnetic fcc Ni and fcc Al."], "caution": "Some of these results are doubtful; see the notes after them.", "values": {"formation_energy_eV_per_atom": -0.529, "energy_above_hull_meV_per_atom": 76, "cohesive_energy_eV_per_atom": 5.65, "band_gap_eV": 0.0, "states_at_fermi_level_per_eV_per_atom": 0.62, "unenhanced_sommerfeld_coefficient_mJ_per_K2_per_mol_of_atoms": 1.47, "density_g_per_cm3": 10.35, "volume_Å3_per_atom": 16.09, "magnetic_order": "none", "formation_energy_with_spin_orbit_eV_per_atom": -0.534, "band_gap_with_spin_orbit_eV": 0.0, "states_at_fermi_level_with_spin_orbit_per_eV_per_atom": 0.61, "dimensions_of_bonding": 3, "is_polar": false, "nearest_neighbours_Å": {"Ni–Al": 2.45, "Hf–Ni": 2.62}, "neighbours": {"Hf": "6 Ni (4 at 2.62 and 2 at 2.73 Å), 4 Al at 3.08 Å and 5 Hf (2 at 3.22, 2 at 3.48 and 1 at 3.52 Å)", "Ni": "1 Al at 2.45 Å, 2 Ni at 2.46 Å and 6 Hf (4 at 2.62 and 2 at 2.73 Å)", "Al": "2 Ni at 2.45 Å (180° apart) and 8 Hf at 3.08 Å"}, "shortest_distances_of_other_pairs_Å": {"Al–Al": 3.22}, "lowest_mixture_of_other_formulas": [{"formula": "HfNiAl", "space_group": "P-62m", "share_of_atoms": 0.6, "formation_energy_eV_per_atom": -0.674, "structure_is_from": "the Materials Project"}, {"formula": "HfNi", "space_group": "Cmcm", "share_of_atoms": 0.4, "formation_energy_eV_per_atom": -0.5, "structure_is_from": "the Materials Project"}], "energy_above_that_mixture_meV_per_atom": 76}, "structure": {"cell": {"a": 3.892, "b": 12.82, "c": 3.225}, "sites": [["Hf", "4i", 0, 0.1374, 0], ["Ni", "4j", 0, 0.3089, 0.5], ["Al", "2c", 0.5, 0, 0.5]], "relaxed_in": "r²SCAN", "before_relaxation": {"source": "a calculated one from the Alexandria database", "space_group": "Cmmm", "cell": {"a": 3.903, "b": 12.886, "c": 3.255}, "sites": [["Hf", "4i", 0, 0.1362, 0], ["Ni", "4j", 0, 0.3089, 0.5], ["Al", "2c", 0.5, 0, 0.5]]}}, "notes_on_the_results": {"notes": ["Another structure of this formula, one built by analogy with a form of Hf₂Ni₂In, in space group P4/mbm, lies 59 meV per atom below the crystal. That structure has a formation energy of −0.588 eV per atom and 15.8 Å³ per atom, and is listed with 10 atoms in its primitive cell. On its own mesh of k-points, that structure's gap is zero in r²SCAN.", "No lower state came from starting with parallel or opposed spins."]}, "run_times": {"relaxation_and_ground_state": ["The learned potential PET-OMat, first guess at the structure, which DFT may not use (5 atoms): 9 s on 4 vCPUs (AMD EPYC).", "r²SCAN single point, 11 runs: from 9 s (5 atoms, 384 k-points, light settings) to 32 s (10 atoms, 192 k-points, spin-polarised, light settings) on 4 vCPUs (Intel Xeon), summing to 3.6 min.", "r²SCAN relaxation (5 atoms, 480 k-points, 6 steps): 26 s on 4 vCPUs (Intel Xeon).", "r²SCAN relaxation (5 atoms, 1,188 k-points, 5 steps): 20 s on 16 vCPUs (Intel Xeon).", "r²SCAN single point with band energies (5 atoms, 576 k-points, bands at 412 k-points): 28 s on 4 vCPUs (Intel Xeon).", "r²SCAN single point with density of states (5 atoms, 256 k-points, 2,048-point k-mesh for the density of states): 29 s on 4 vCPUs (Intel Xeon).", "r²SCAN+SOC single point with density of states (5 atoms, 256 k-points, 2,048-point k-mesh for the density of states): 21 s on 16 vCPUs (Intel Xeon).", "Together these used 32 vCPU-minutes."]}}